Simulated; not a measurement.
{"formula": "SmPS4", "space_group": "I4_1/acd", "property": "electric field gradients and quadrupole couplings", "method": {"name": "r²SCAN", "program": "our DFT code", "known_error": "In our tests on 74 crystals, 83 quadrupole couplings of various elements lay typically 10% from the measured ones, and within 25% four times in five, though small ones can be far off."}, "notes": ["The gradients are for atoms at rest. Vzz is the tensor's principal value of largest size. A coupling is the size of eQVzz/h, for the isotope's tabulated quadrupole moment Q (Stone, IAEA, INDC(NDS)-0833, 2021). A site's number counts its element's sites in the structure's order.", "Any hyperfine field from the 4f moments of Sm is left out.", "The remaining notes are on the crystal's structure and ground state.", "Sm is calculated as trivalent, with its 4f electrons held in the core, so their moment and levels are left out. Its PAW file is pslibrary's, regenerated with an added f projector that was set by agreement with VASP.", "Sm's empty 4f level may really lie below the conduction band, and narrow the gap.", "The gap in r²SCAN is usually too narrow, unless a real 4f level lies inside it."], "caution": "Some of these results are doubtful; see the notes after them.", "values": {"sites": {"Sm1": {"Vzz_1e21_V_per_m2": null}, "Sm2": {"Vzz_1e21_V_per_m2": null}, "P": {"Vzz_1e21_V_per_m2": 0.35, "asymmetry": 0.95}, "S1": {"Vzz_1e21_V_per_m2": 16.4, "asymmetry": 0.32, "Vzz_axis": "towards a neighbouring P", "isotope": "33S", "quadrupole_coupling_size_MHz": 27.5, "highest_NQR_line_MHz": 14.0}, "S2": {"Vzz_1e21_V_per_m2": 17.3, "asymmetry": 0.13, "Vzz_axis": "at right angles to c (towards a neighbouring P)", "isotope": "33S", "quadrupole_coupling_size_MHz": 29.0, "highest_NQR_line_MHz": 14.5}}}, "structure": {"origin_choice": 2, "cell": {"a": 10.862, "c": 19.283}, "sites": [["Sm", "8a", 0, 0.25, 0.375], ["Sm", "8b", 0, 0.25, 0.125], ["P", "16e", 0.0377, 0, 0.25], ["S", "32g", 0.0666, 0.0027, 0.8378], ["S", "32g", 0.0906, 0.1131, 0.0024]], "relaxed_in": "r²SCAN", "starting_structure": "a measured one from the Crystallography Open Database"}, "ground_state": {"method": "r²SCAN", "program": "our DFT code", "energy_above_hull_meV_per_atom": 0, "magnetic_order_without_4f_moments": "none"}, "notes_on_the_results": {"notes": ["In 10²¹ V/m², Vzz comes out as +3.32 (asymmetry 0.00) at Sm1 and +4.15 (asymmetry 0.14) at Sm2. That isn't given as a value, since the 4f electrons are frozen as a round shell, which leaves out their own gradient.", "By Löwdin's projections, S1's p orbital along the axis of Vzz holds 1.20 electrons, and the two across it 1.69 each on average; S2's p orbital along the axis of Vzz holds 1.19 electrons, and the two across it 1.70 each on average. These counts move charge from anions to cations, so they compare only between sites with like neighbours, and to about 0.03 electron. In our tests such counts followed large changes of a gradient, but not always those of about 10%.", "Where the asymmetry is near 1, Vzz's sign and axis say little.", "The remaining notes are on the crystal's structure and ground state.", "The crystal's relaxation moved far from the starting structure.", "Learned potentials relaxed some other structures of this formula and put them higher, and DFT didn't calculate them, so one may still be lower."]}, "run_times": {"this_property": ["Our DFT code, r²SCAN single point with electric field gradients (48 atoms, 32 k-points): 16 s on 16 vCPUs (AMD EPYC).", "Our DFT code, r²SCAN single point (48 atoms, 32 k-points): 26 s on 16 vCPUs (AMD EPYC).", "Together these used 11 vCPU-minutes."]}}